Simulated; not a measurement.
{"material": "amorphous Si₆₆Y₃₄ oxynitride with 18% N", "family": "silicate, aluminate and oxynitride glasses", "design": {"Al": 0, "Mg": 0, "Sr": 0, "La": 0, "Y": 34, "Sc": 0, "Ta": 0, "Ti": 0, "nitrogen": 18}, "nominal_atomic_percent": {"Si": 24.64, "Y": 12.69, "O": 51.39, "N": 11.28}, "method": "A learned potential (a NEP fitted to r²SCAN) cooled 16 melts of about 400 atoms from 3982 K at 7 K/ps in LAMMPS. Anions were kept from pairing in the melts, and any percentage of N in the name is of the anions. The densities and neighbours are the potential's, at 300 K, over the 16 that stayed amorphous. The mean coordination counts the anions around a cation, which lie within 2.1 Å of Si and 3 Å of Y, or 0.1 Å more for nitrogen. The neighbours are counted in the same way. The rest are means over small cells, which the potential quenched faster. r²SCAN in the DFT code relaxed the atoms without spin, in a cell whose volume the potential had set, and HSE06 was run on the result. A gap lies between a cell's highest filled and lowest empty levels at Γ, so tail and defect states count. The formation energy is from the elements' crystals and O₂ and N₂ molecules, with no correction. The quench is many orders of magnitude faster than any real melt's, and the glass has no hydrogen or pores, so a deposited film may be denser or lighter. This composition may crystallise, unmix or lose nitrogen when it is really melted.", "check_against_measurements": {"summary": "This method's density was compared with 56 measurements on bulk silicate, aluminate and oxynitride glasses, of which 23 were new after the potential's last refit. It was 4% low on average and 11% low at worst, in the only glass with Ta, and a change between two glasses was off by 3.7% (root mean square). Only one glass had Ti, and every one with nitrogen also had Mg, Sr, Sc, Y or La. The number density is the same quantity over the known mean mass, so it has the same errors. No deposited film was compared, and nor was any gap, formation energy or coordination number.", "properties": {"density": {"bar": "met", "least_change_taken_as_resolved": "8%"}, "number density": {"bar": "met", "least_change_taken_as_resolved": "8%"}}}, "density_g_per_cm3": {"mean": 3.472, "standard_error": 0.011}, "atoms_per_nm3": {"mean": 74.623, "standard_error": 0.23}, "mean_coordination": {"mean": 4.865, "standard_error": 0.008}, "formation_energy_ev_per_atom": {"mean": -2.84, "standard_error": 0.014}, "r2scan_gap_ev": {"mean": 3.931, "standard_error": 0.13}, "hse06_gap_ev": {"mean": 4.859, "standard_error": 0.136}, "each_glass_density_g_per_cm3": [3.54, 3.446, 3.558, 3.486, 3.413, 3.46, 3.478, 3.529, 3.53, 3.431, 3.419, 3.449, 3.445, 3.449, 3.446, 3.468], "neighbours": {"Si": {"O": {"number": 2.94, "distance_angstrom": 1.644}, "N": {"number": 1.063, "distance_angstrom": 1.716}}, "Y": {"O": {"number": 5.597, "distance_angstrom": 2.378}, "N": {"number": 0.937, "distance_angstrom": 2.493}}}, "small_cells": {"asked": 6, "relaxed": 6, "with_hse06": 6, "whose_relaxation_ended_early": 0, "with_crystalline_order": 0}, "run_times": ["a learned potential's quench at 7 K/ps in LAMMPS, 4 melts to a run, 4 runs (399 to 402 atoms): 4,473 to 4,693 s each on 4 vCPUs (AMD EPYC).", "a learned potential's quench of 6 small cells in LAMMPS (83 atoms): 190 s on 4 vCPUs (AMD EPYC).", "r²SCAN relaxation, 6 runs (78 to 83 atoms): 60 to 99 s each on 16 vCPUs (Intel Xeon).", "r²SCAN single point, 6 runs (78 to 83 atoms): 9 to 17 s each on 16 vCPUs (Intel Xeon).", "HSE06 single point, 6 runs (78 to 83 atoms): 19 to 35 s each on 16 vCPUs (Intel Xeon)."]}